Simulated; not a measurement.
{"formula": "Rb2WBr2F4", "space_group": "I4/mmm", "property": "magnetic ground state among collinear orders", "method": {"name": "r²SCAN+U+rVV10 (U = 3 eV on W)", "program": "dft", "known_error": "On oxides and halides with a U in our tests, it told rightly whether a magnet has a net moment or is an antiferromagnet in 158 of 184, missed measured ordered moments by 0.3 μB on average, and gave an order to 10 of 11 that really have none. Its competing phases and elements may have used any of our builds. Put on one zero, their energies agreed within 0.13 meV per atom in nine of ten, but about one magnetic run in fifty ended in another state."}, "notes": ["The moments are spins alone, and a site's is that within a sphere whose radius is about 0.4 of its atom's shortest bond. That holds only a third to three quarters of a 4d or 5d ion's spin.", "The values with spin–orbit coupling rest on a further run, with no atom moved and the spins started along c. All the others leave it out.", "The magnetic orders were compared without spin–orbit coupling, which is strong on W, and can change which is lowest."], "caution": "Some of these results are doubtful; see the notes after them.", "structure": {"cell": {"a": 6.825, "c": 8.81}, "sites": [["Rb", "4d", 0, 0.5, 0.25], ["W", "2a", 0, 0, 0], ["Br", "4e", 0, 0, 0.2927], ["F", "8h", 0.202, 0.202, 0]], "relaxed_in": "r²SCAN+U+rVV10 (U = 3 eV on W)", "starting_structure": "a calculated one from the Alexandria database"}, "values": {"magnetic_order": "antiferromagnetic", "kind_of_order_is_decided_in_this_method": true, "net_moment_μB_per_formula_unit": 0.0, "site_moments_μB": {"W": [0.88, -0.88], "F": [0.03, -0.03]}, "with_spin_orbit": {"sizes_of_spin_moments_μB": {"W": 0.86}}, "without_it_on_the_same_k_points": {"sizes_of_spin_moments_μB": {"W": 0.88}}, "list_of_orders": [{"order": "the ground state's order (spins opposed in all of the W–W pairs at 6.53 Å and none at 6.82 Å)", "energy_meV_per_magnetic_atom": -1.6}, {"order": "spins opposed in half of the W–W pairs at 6.53 Å and half at 6.82 Å", "energy_meV_per_magnetic_atom": -1.2}, {"order": "spins opposed in half of the W–W pairs at 6.53 Å and all at 6.82 Å", "energy_meV_per_magnetic_atom": -0.8}, {"order": "parallel spins", "energy_meV_per_magnetic_atom": 0}]}, "ground_state": {"method": "r²SCAN+U+rVV10", "program": "dft", "energy_above_hull_meV_per_atom": 14}, "notes_on_the_results": {"notes": ["By their coarse meshes of k-points, the list's energies can be several meV off.", "Spins are opposed in all of the W–W pairs at 6.53 Å and in none at 6.82 Å. The spins form alternating (001) layers, 4.4 Å apart. With its spins parallel, the net moment is 2.00 μB per formula unit, which counts the spin outside the spheres too.", "This is the lowest state found from five collinear starts. The list's distances and energies, per W, are from rougher runs with fewer k-points, on the structure relaxed from parallel spins. With the full k-points, and relaxed only where that promised a gain, this state lies 1.6 meV per W below parallel spins. Relaxing this order promised next to no gain, so its structure is the one to which the parallel start relaxed. The list leaves out the state without moments, which lies at +2021.", "The electrons with a U may settle in several states, and this is the lowest that a search found in this cell.", "The gap in r²SCAN+U+rVV10 may be too narrow, but a U on Mo or W can also open a gap in a crystal that is really a metal."]}}